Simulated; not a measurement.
{"formula": "Ba4Y2Cu5O14", "space_group": "Cm", "property": "band gap", "method": {"name": "HSE06, without phonons or spin–orbit coupling", "program": "dft", "known_error": "In our tests HSE06 left no gap in two magnets that are measured to have one of about 1 eV or more."}, "notes": ["The calculation keeps the crystal's symmetry, so it could miss a gap that needs orbitals or charges to order, or atoms to pair.", "The remaining notes are on the crystal's structure and ground state.", "Without a U, r²SCAN can turn an insulating oxide or halide with moments into a metal.", "r²SCAN can give a metal moments that are too large, or that the real one lacks, and can choose the wrong order."], "caution": "Some of these results are doubtful; see the notes after them.", "values": {"band_gap_eV": 0.0, "sizes_of_the_largest_moments_within_atomic_spheres_μB": {"Cu": 0.61}}, "structure": {"cell": {"a": 7.662, "b": 7.622, "c": 12.404, "beta": 107.24}, "sites": [["Ba", "4b", 0, 0.25, 0], ["Ba", "4b", 0.2091, 0.2496, 0.3859], ["Y", "4b", 0.3459, 0.2501, 0.679], ["Cu", "2a", 0.0416, 0, 0.565], ["Cu", "2a", 0.1704, 0, 0.8337], ["Cu", "2a", 0.344, 0, 0.1812], ["Cu", "2a", 0.67, 0, 0.833], ["Cu", "2a", 0.8451, 0, 0.1841], ["O", "2a", 0.265, 0, 0.0256], ["O", "2a", 0.2804, 0, 0.5703], ["O", "2a", 0.4118, 0, 0.8137], ["O", "2a", 0.438, 0, 0.3309], ["O", "2a", 0.7672, 0, 0.0284], ["O", "2a", 0.8078, 0, 0.57], ["O", "2a", 0.9094, 0, 0.8135], ["O", "2a", 0.9383, 0, 0.3358], ["O", "4b", 0.0438, 0.2372, 0.5703], ["O", "4b", 0.1588, 0.251, 0.8108], ["O", "4b", 0.31, 0.25, 0.1807]], "relaxed_in": "r²SCAN", "starting_structure": "a calculated one from the Materials Project"}, "ground_state": {"method": "r²SCAN", "program": "dft", "energy_above_hull_meV_per_atom": 66, "band_gap_eV": 0.0, "magnetic_order": "ferrimagnetic", "kind_of_order_is_decided_in_this_method": false}, "notes_on_the_results": {"notes": ["It isn't counted as a half-metal in HSE06: the minority spin has a gap of 0.30 eV, but the Fermi level lies at or beyond its lower edge.", "HSE06's run for the gap ends with other moments than the ground state's: the net moment per formula unit goes from 0.47 to 1.37 μB.", "The remaining notes are on the crystal's structure and ground state.", "The magnetic order is undecided, since the lowest states are too close to rank with confidence."]}, "run_times": {"this_property": ["HSE06 single point with band energies (25 atoms, 48 k-points, bands at 10 k-points, spin-polarised): 56 min on 16 vCPUs (Intel Xeon).", "HSE06 single point with band energies (25 atoms, 48 k-points, bands at 10 k-points, spin-polarised): 38 min on 32 vCPUs (Intel Xeon).", "PBEsol+U single point, 2 runs (25 atoms, 9 k-points, spin-polarised): 24 to 27 s each on 4 vCPUs (Intel Xeon).", "PBEsol+U search for the lowest filling of the orbitals (25 atoms, 9 k-points, spin-polarised, light settings): 3.0 min on 4 vCPUs (Intel Xeon).", "Together these used 35 vCPU-hours."]}}